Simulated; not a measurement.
{"formula": "InN", "space_group": "P6_3mc", "property": "a calculation that gave no result", "of": {"calculation": "a search for hops in a learned potential", "settings": {"ion": "N", "by": "interstitial"}}, "method": {"name": "a search for hops in a learned potential, for the crystal as relaxed in r²SCAN", "program": "UPET 0.3.1, and the DFT code"}, "caution": "The crystal's structure or ground state is in some doubt; see the notes after the results.", "structure": {"cell": {"a": 3.548, "c": 5.722}, "sites": [["In", "2b", "1/3", "2/3", 0], ["N", "2b", "1/3", "2/3", 0.3794]], "relaxed_in": "r²SCAN", "starting_structure": "a measured one from the Crystallography Open Database"}, "ground_state": {"method": "r²SCAN", "program": "dft", "energy_above_hull_meV_per_atom": 0, "magnetic_order": "none"}, "notes_on_the_results": {"notes": ["No barrier is given for interstitial N, since the search in the learned potential failed to reach the saddle of a hop that may decide the barrier, and a second search, in PET-OMat, gave no sound path either. So DFT had no sound path to calculate. The search ran in the learned potential PET-MAD, in a supercell of 48 atoms that repeats every 9.1 Å, with the crystal's lattice held. The interstitial and its saddles were then relaxed again in a cell of 192 atoms (15.3 Å), whose energies are given. The potential has no notion of charge. The interstitial can rest in several forms. Form A is at (0.25, 0.51, 0.45), with 2 In at 2.20 Å and 1 N at 1.24 Å. Form B, which is as low, is at (0.17, 0.59, 0.32), with 1 N at 1.24 Å. Energies are counted from the interstitial's lowest form. The interstitial's lowest hops are one from form A to form B, of 0.63 Å, with its saddle at 0.17 eV; one from form B to form B, of 0.61 Å, at 0.20 eV; one from form A to form A, of 0.63 Å, at 0.21 eV; one from form B to form B, of 3.43 Å, at 1.71 eV (2.53 in the smaller cell); one from form A to form A, of 3.07 Å along ⟨2 −1 2⟩, at 1.73 eV (2.53 in the smaller cell). Of 40 candidate hops, 24 were followed to a saddle, and 15 of those proved to be several hops in a row. As the potential relaxes them, without DFT, the hops that it followed to a saddle cross the crystal in all three directions at 1.71 eV, which fails a check and may be far off. That figure doesn't count as a value. Halfway along, and roughly relaxed by the potential in the smaller cell, one hop whose saddle wasn't reached lies at 1.37 eV. The search broke down there, so that is no result. Every barrier, place, length and energy here, but the perfect crystal's, comes from structures that the learned potential relaxed and DFT didn't. Fixed settings of the search for hops, unless a run says otherwise: BFGS relaxes the defect's forms to 0.015 eV/Å or for 150 steps, whichever comes first. A band starts with 5 to 9 images between its ends, and has springs of 1 eV/Å² and the improved tangent. FIRE moves it to 0.3 eV/Å or for 25 steps, and then, with its top image climbing and looser limits for the others, to 0.04 eV/Å or for 80 steps. A band that passes a resting place is split there. A top image that hasn't settled is then moved on its own, by BFGS. A hop is given up if its ends relax to other places, if over 0.12 eV/Å is left on its top image, or if an atom jumps over 2.2 Å between images. In a larger cell BFGS relaxes each form and saddle to 0.01 eV/Å or for 110 steps, with a saddle kept from moving along its band. Any band still running 120 minutes into the search is stopped, and so is any relaxation at 180 minutes. Within one search, any second potential only recalculates the energies, with no atom moved, and its figures aren't given here.", "The remaining notes are on the crystal's structure and ground state.", "In r²SCAN, a gap as narrow as this crystal's is often half the real one, or less."]}, "run_times": {"this_calculation": ["The learned potential PET-MAD, relaxations and nudged elastic bands for an interstitial's hops (49 atoms, at least 24 paths, minima and saddles relaxed again with 193 atoms): 66 min on 16 vCPUs (AMD EPYC).", "The learned potential PET-OMat, relaxations and nudged elastic bands for an interstitial's hops (49 atoms, at least 13 paths, minima and saddles relaxed again with 193 atoms): 23 min on 16 vCPUs (Intel Xeon).", "Together these used 24 vCPU-hours."]}}